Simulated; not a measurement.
{"series": "A surface atom hands back one end group and leaves with two (the surface: Ge(100)-(2×1), with one X on each dimer atom; the site: 1; the atom's end groups: X₃; the atom's bonds to the solid: 1; the earlier steps: 2 × X₂; the group that moves: X)", "what_changes": "the halogen X", "about": "These values are gathered from the members' own records, and the series may have further members that aren't given here. A pair of members is compared in the methods that have both. The methods disagree on it if two put it in opposite orders, each by more than any stated margin, and it's otherwise too close to tell if one is within that margin. Signs are counted likewise. A percentage is null where the mean size is within the margin. Agreement between methods doesn't show that they're right.", "quantities": [{"quantity": "the reaction energy, in eV", "methods_and_checks": ["Plane-wave PAW DFT on slabs in VASP 6.6.1, with no zero-point terms. A learned potential proposed the structures, r²SCAN+rVV10 converged them, and any other method is a single point on those. Against seven measured activation energies of eliminations from silanes, halodisilanes and germanes in the gas, r²SCAN+rVV10 with zero-point terms was off by 0.18 eV on average (8%), and missed our mark on the changes between like reactions (0.28 eV off, or about 100% of their mean size). On those molecules ωB97M-V (7%) and CCSD(T) (5%) met our marks. Taking SiF₂, SiCl₂, GeCl₂ or GeBr₂ out of a whole dimer on a perfect (100) terrace needed about twice the energy that their measured desorption temperatures imply (2.1 eV or 93% more, for an assumed prefactor of 10¹⁴ per second), which missed our mark, so a real face probably loses them by another route. These checks, and any counts of repeated searches, are from calculations in our DFT code, another code. The quickest 26 of 28 steps that were searched afresh in both codes had the same sort of outcome, though in one a search found only a part of the path. Their r²SCAN+rVV10 barriers and other energies differed by a mean 0.018 eV (under 2%), and by at most 0.05 eV but for two reaction energies (0.13 and 0.28 eV), whose searches probably found different products. The other 2 weren't compared. RPBE has no dispersion term, so can put a state that dispersion binds, as it does a large adsorbed molecule, far too high. The methods' agreement is therefore also counted without it."], "members": [{"member": "F", "note": "Earlier steps left its group in a pit, and the value includes the relief of any strain there.", "r²SCAN+rVV10": 1.53, "HSE06-D3(BJ)": 1.4, "rev-vdW-DF2": 0.95, "RPBE": 0.0}, {"member": "Br", "note": "Its own record lists a doubt. On its path the group first parts from its back bond, and only then hands over its Br. One of its states has no gap, and so no true spin state. Earlier steps left its group in a pit, and the value includes the relief of any strain there. Its layer is crowded, and the value includes that strain or its relief.", "r²SCAN+rVV10": -0.22, "HSE06-D3(BJ)": 0.07, "rev-vdW-DF2": -0.38, "RPBE": -2.09}], "agreement": {"margin": 0.03, "all methods but RPBE": {"on_each_member's_sign": {"agree": 1, "disagree": 1}, "on_each_pair's_order": {"agree": 1, "disagree": 0}}, "all methods": {"on_each_member's_sign": {"agree": 0, "disagree": 1, "too_close_to_tell": 1}, "on_each_pair's_order": {"agree": 1, "disagree": 0}}, "HSE06-D3(BJ) against r²SCAN+rVV10": {"on_each_member's_sign": {"agree": 1, "disagree": 1}, "on_each_pair's_order": {"agree": 1, "disagree": 0}, "mean_difference": 0.08, "mean_absolute_difference_as_percent_of_the_mean_size": 24.0, "mean_absolute_difference_in_changes_between_members_as_percent_of_their_mean_size": 24.0}, "rev-vdW-DF2 against r²SCAN+rVV10": {"on_each_member's_sign": {"agree": 2, "disagree": 0}, "on_each_pair's_order": {"agree": 1, "disagree": 0}, "mean_difference": -0.37, "mean_absolute_difference_as_percent_of_the_mean_size": 42.3, "mean_absolute_difference_in_changes_between_members_as_percent_of_their_mean_size": 24.0}, "RPBE against r²SCAN+rVV10": {"on_each_member's_sign": {"agree": 1, "disagree": 0, "too_close_to_tell": 1}, "on_each_pair's_order": {"agree": 1, "disagree": 0}, "mean_difference": -1.7, "mean_absolute_difference_as_percent_of_the_mean_size": 194.3, "mean_absolute_difference_in_changes_between_members_as_percent_of_their_mean_size": 19.4}}}]}